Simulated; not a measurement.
{"formula": "Sb2Se", "space_group": "P1", "property": "orbital make-up of the electronic states", "method": {"name": "r²SCAN+rVV10, with Löwdin's projections of the states", "program": "our DFT code", "known_error": "In our tests on 61 crystals, our DFT code and VASP agreed within 0.05 eV on a centre and 1 point on a share nine times in ten, but another choice of orbitals often changes a share by 10 to 60% of itself, and typically moves a centre by 0.1 eV, or by 0.3 for an early metal's d and 0.7 for a metal's p."}, "notes": ["Our DFT code projects the states on free atoms' orbitals, made orthogonal by Löwdin's method, and our own script averages over energy, so counts and shares are approximate.", "A shell's centre is the mean energy of the middle 80% of its filled states, over all its element's atoms, and its marks are the means around their 10% and 90% points. Its count includes its share of the bonds, so a formally empty shell has one too.", "Energies are from the valence-band top, and states are counted down to −17 eV. A shell may have gaps between its marks, so its centre is a mean and needn't be a level. Weight in a distant band can pull a mark far out, and the centre too.", "The shares of the highest filled and the lowest empty state are means over any states that are degenerate with them. Those within 0.3 eV can differ, since a flatter band nearby can outweigh that state.", "The rest of the states lies in shells that aren't named, such as most elements' outer s, or in no orbital, as between the atoms.", "These states are calculated without spin–orbit coupling, which would split Sb 5p and Se 4p.", "The remaining notes are on the crystal's structure and ground state.", "Without spin–orbit coupling, a narrow gap in r²SCAN+rVV10 of a compound of Sb, Te, Hg or Tl can be too wide as well as too narrow."], "caution": "The crystal's structure or ground state is in some doubt; see the notes after the results.", "structure": {"cell": {"a": 4.593, "b": 6.267, "c": 7.783, "alpha": 66.85, "beta": 88.97, "gamma": 68.53}, "sites": [["Sb", "1a", 0, 0, 0], ["Sb", "1a", 0.0513, 0.8876, 0.5707], ["Sb", "1a", 0.3702, 0.0735, 0.2515], ["Sb", "1a", 0.8495, 0.5962, 0.278], ["Se", "1a", 0.2242, 0.4416, 0.5849], ["Se", "1a", 0.4572, 0.7296, 0.8675]], "relaxed_in": "r²SCAN+rVV10", "starting_structure": "a calculated one from the Alexandria database"}, "values": {"filled_shells": {"Sb 5s": {"electrons_per_atom": 1.8, "centre_eV": -8.67, "lower_mark_eV": -11.9, "upper_mark_eV": -3.3}, "Sb 5p": {"electrons_per_atom": 3.0, "centre_eV": -2.92, "lower_mark_eV": null, "upper_mark_eV": -0.7}, "Se 4p": {"electrons_per_atom": 4.4, "centre_eV": -2.7, "lower_mark_eV": -6.0, "upper_mark_eV": -0.8}}, "shares_within_0.3_eV_of_the_valence_band_top_percent": {"Sb 5p": 60, "Se 4p": 29, "Sb 5s": 9, "the rest": 2}, "shares_within_0.3_eV_of_the_conduction_band_bottom_percent": {"Sb 5p": 67, "Se 4p": 18, "Sb 5s": 9, "the rest": 6}, "shares_of_the_highest_filled_state_percent": {"Sb 5p": 74, "Sb 5s": 14, "Se 4p": 10, "the rest": 2}, "shares_of_the_lowest_empty_state_percent": {"Sb 5p": 65, "Se 4p": 22, "Sb 5s": 7, "the rest": 6}}, "ground_state": {"method": "r²SCAN+rVV10", "program": "our DFT code", "energy_above_hull_meV_per_atom": 98, "magnetic_order": "none"}, "notes_on_the_results": {"notes": ["Part of Sb 5p lies far down, among the s bands, which pull its lower mark down to −8.3 eV, so that isn't given as a value.", "The remaining notes are on the crystal's structure and ground state.", "Another structure of this formula, one built by analogy with a form of Sb₂Te, in space group P-3m1, lies 76 meV per atom below the crystal."]}, "run_times": {"this_property": ["Our DFT code, r²SCAN+rVV10 single point with density of states (6 atoms, 168 k-points, 1,144-point k-mesh for the density of states): 32 s on 16 vCPUs (AMD EPYC)."]}}